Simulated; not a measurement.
{"formula": "ZrS3", "space_group": "P2_1/m", "property": "surface energy and band edges", "of": {"face": "(1 0 2)", "termination": "S, with S at 1.25 Å, Zr at 1.87 Å, S at 3.17 Å, S at 3.34 Å, S at 4.16 Å and S at 4.42 Å beneath it as cut"}, "method": {"name": "r²SCAN+rVV10 on a slab, with HSE06 for the band edges that are marked so", "program": "dft", "known_error": "In our tests on ten faces, ionisation energies were on average 0.4 eV off in HSE06 and 0.8 in r²SCAN, and up to 1.1 and 1.7 too low (MgO), and seven faces' affinities 0.3 and 0.4 eV off on average, and up to 0.9 and 1.2; the surface energy is untested."}, "notes": ["Layers, chains or molecules can stay where the learned potential left them, with forces under the limit, so the outer atoms' moves are unsure.", "The cut isn't flat, but goes round some atoms.", "The cut breaks 3.8 Zr–S (2.73 Å) bonds per nm², for the two new faces together.", "The slab is bare and stoichiometric. A learned potential (PET-OMat) chose its cut and starting positions, from which r²SCAN+rVV10 relaxed it, with its middle held. A reconstruction may have been missed.", "The remaining notes are on the crystal's structure and ground state.", "The gap in r²SCAN+rVV10 is typically 20 to 30% too narrow, by our tests."], "structure": {"cell": {"a": 5.147, "b": 3.637, "c": 9.014, "beta": 97.38}, "sites": [["Zr", "2e", 0.2153, 0.25, 0.3453], ["S", "2e", 0.0274, 0.25, 0.8284], ["S", "2e", 0.626, 0.25, 0.8316], ["S", "2e", 0.7375, 0.25, 0.4456]], "relaxed_in": "r²SCAN+rVV10", "starting_structure": "a calculated one from the Materials Project", "slab": {"atoms": 48, "thickness_A": 19.0, "surface_cell": {"a": 3.64, "b": 14.53, "gamma": 90.0}}}, "values": {"surface_energy_J_per_m2": 0.4, "ionisation_energy_eV": 6.1, "electron_affinity_eV": 4.66, "ionisation_energy_hse06_eV": 6.42, "electron_affinity_hse06_eV": 4.44, "gap_at_face_eV": 1.44, "tensile_surface_stress_averaged_over_directions_N_per_m": 0.2, "outer_atoms_move_out_from_slab_middle_A": {"S": -0.2}}, "ground_state": {"method": "r²SCAN+rVV10", "program": "dft", "energy_above_hull_meV_per_atom": 0, "magnetic_order": "none"}, "run_times": {"this_property": ["The learned potential PET-OMat, first guess at the structure, which DFT may not use (8 atoms): 8 s on 4 vCPUs (AMD EPYC).", "The learned potential PET-OMat, screening and relaxations of candidate slabs, 3 runs (at most 128 atoms): from 48 s (1 face) to 2.7 min (13 faces) on 16 vCPUs (AMD EPYC), summing to 4.5 min.", "r²SCAN+rVV10 relaxation in a fixed cell, 8 runs (cell with vacuum): from 29 s (24 atoms, 20 k-points, 2 steps) to 4.7 min (32 atoms, 10 k-points, 8 steps) on 16 vCPUs (AMD EPYC), summing to 16 min.", "r²SCAN+rVV10 single point, 9 runs: from 5 s (8 atoms, 72 k-points) to 99 s (32 atoms, 4 k-points, cell with vacuum) on 4 vCPUs (AMD EPYC), summing to 5.3 min.", "r²SCAN+rVV10 single point, 6 runs (cell with vacuum): from 15 s (24 atoms, 24 k-points) to 51 s (48 atoms, 12 k-points) on 16 vCPUs (AMD EPYC), summing to 3.0 min.", "r²SCAN+rVV10 single point with band energies, 4 runs (cell with vacuum): from 25 s (24 atoms, 24 k-points, bands at 33 k-points) to 1.9 min (48 atoms, 12 k-points, bands at 21 k-points) on 16 vCPUs (AMD EPYC), summing to 4.5 min.", "r²SCAN+rVV10 single point with band energies, 2 runs (8 atoms, bands at 1 k-point): 8 s (50 k-points) and 11 s (96 k-points) on 4 vCPUs (AMD EPYC).", "HSE06 single point with band energies (8 atoms, 96 k-points, bands at 3 k-points): 45 s on 16 vCPUs (AMD EPYC).", "HSE06 single point, 4 runs (cell with vacuum): from 49 s (16 atoms, 12 k-points) to 4.8 min (24 atoms, 8 k-points) on 16 vCPUs (AMD EPYC), summing to 14 min.", "Together these used 12 vCPU-hours.", "These runs were for 4 cuts of its faces together."]}}